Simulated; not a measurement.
{"formula": "Y5Ir2Sb", "space_group": "I4/mcm", "property": "Bader charges", "method": {"name": "r²SCAN, with Bader's analysis of the density", "program": "our DFT code", "known_error": "In our tests on over 100 crystals, our DFT code's and VASP's mean charges of an element differed by 0.01 e in the median, and by about 0.3 e at most, in perchlorates, where our DFT code's match a calculation with all the electrons."}, "notes": ["Sites are numbered by element in the order of the structure's list, and are given only where an element's atoms differ by 0.05 e or more.", "A Bader charge is not an oxidation state: in a salt it's usually smaller, and in an alloy it also counts how the atoms share the space.", "Our own script averages the atoms' charges, and gives any maximum of the density on a bond between two like atoms of a non-metal or metalloid to those atoms.", "Electrons between the atoms, as in an electride, count as an atom's unless the density has a maximum there.", "The values leave out spin–orbit coupling."], "values": {"mean_charges_e": {"Y": 1.46, "Ir": -2.61, "Sb": -2.11}, "charges_of_unlike_sites_e": {"Y1": 1.55, "Y2": 1.44}, "mean_basin_volumes_Å3": {"Y": 18.3, "Ir": 34.1, "Sb": 43.4}}, "structure": {"cell": {"a": 7.769, "c": 13.443}, "sites": [["Y", "4c", 0, 0, 0], ["Y", "16l", 0.1573, 0.6573, 0.1345], ["Ir", "8h", 0.3601, 0.8601, 0], ["Sb", "4a", 0, 0, 0.25]], "relaxed_in": "r²SCAN", "starting_structure": "a calculated one, made by putting other elements into a structure from the Materials Project or the Crystallography Open Database and relaxing it with the learned potential PET-OMat"}, "ground_state": {"method": "r²SCAN", "program": "our DFT code", "energy_above_hull_meV_per_atom": 34, "magnetic_order": "none"}, "run_times": {"this_property": ["Our DFT code, r²SCAN single point with Bader charges (16 atoms, 245 k-points): 36 s on 4 vCPUs (AMD EPYC)."]}}